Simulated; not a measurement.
{"reaction": "In(vinyl)Cl2 → InHCl2 + C2H2", "what": "β-Hydride elimination from vinyl in dichloro(vinyl)indium, in the gas", "ligands": {"vinyl": "vinyl"}, "about": "Each species is calculated as one uncharged molecule in vacuum, in its lowest form found, whatever its form in a real solid, liquid or vapour. Molecules are chosen to fill series, and some have never been made.", "series": ["β-Hydride elimination from vinyl in M(vinyl)Cl2, in the gas", "β-Hydride elimination from X in InCl2X, in the gas", "β-Hydride elimination from vinyl in In(vinyl)Z2, in the gas"], "method": {"program": "The DFT code, in Gaussian basis sets, with all electrons and scalar relativity (X2C).", "structures": "Shapes, conformers and spins were searched with the learned potential OrbMol-v2. The lowest few of each spin were then relaxed in PBE0-D3(BJ), which also gave the harmonic vibrations. That used x2c-TZVPPall on C and H, and the energies' basis on other atoms.", "energies": "Single points on those structures, each with a search for lower electronic states, in x2c-TZVPPall (quadruple zeta from K on) with added diffuse functions, and with no counterpoise correction. Open shells are unrestricted, and so is a singlet where that lowers it. Each species has the spin that is lowest in ωB97M-V, which is the main method. ωB97M(2) is a double hybrid.", "CCSD(T)": "On restricted Hartree–Fock orbitals, in x2c-TZVPPall, plus MP2's change on going to x2c-QZVPPall with added diffuse functions. Hf to Hg instead have cc-pwCVTZ-PP and cc-pwCVQZ-PP, with core potentials. The valence is correlated, with any shells just under it, and the rest is frozen. It isn't extrapolated to a complete basis.", "thermal_terms": "An ideal gas at 1 bar, of rigid rotors with PBE0-D3(BJ)'s unscaled harmonic vibrations. The entropy of modes under about 100 cm⁻¹ is damped by Grimme's formula. Only one conformer counts, so entropies and free energies of floppy molecules are rough. All the methods share these terms, and the spin–orbit shift.", "charges_and_bond_orders": "Intrinsic charges and spin populations come from the DFT code's own form of intrinsic atomic orbitals, and bond orders are Wiberg–Mayer indices in similar orbitals.", "spin_orbit_coupling": "Its shift is that of self-consistent two-component PBE0, in a triple-zeta basis with spin–orbit core potentials on heavy atoms. A light degenerate radical has its first-order lowering instead, and a free F, Cl or Br atom has its hydride's shift plus that lowering (an atom's from the DFT code's built-in PBE atom)."}, "check_against_measurements": "This kind of step is unchecked, as the check had no such case. On 16 measured enthalpies of reductive elimination (of H2, CH4, SiH4 or a halogen, mostly from groups 13 and 14), ωB97M-V is off by a mean of 11 kJ/mol (3.7%), and passes the marks that were set beforehand.", "check_of_the_search": "Of 139 random reactions that were searched again, with 2.5 times the effort and other random starts, 0 of 263 species and 2 of 32 saddles came out over 4 kJ/mol lower. The largest fall in a barrier was 41 kJ/mol (13%). The reaction enthalpies moved by a mean of 0.1 kJ/mol (0.04%). That leaves out 1 whose repeat hadn't ended.", "products_less_reactants": {"enthalpy_at_298_K_kJ_per_mol": {"ωB97M-V": 161.7, "PBE0-D3(BJ)": 181.7, "r²SCAN-D4": 172.8, "ωB97M(2)": 160.5, "CCSD(T)": 160.2}, "agreement": "The 5 values agree on its sign. They span 21 kJ/mol, or 13% of ωB97M-V's.", "its_parts_kJ_per_mol": {"ωB97M-V electronic energy": 181.6, "spin–orbit shift": 0.0, "PBE0-D3(BJ) zero-point energy": -22.3, "heating to 298 K": 2.5}, "PBE0-D3(BJ)_entropy_at_298_K_J_per_mol_K": 137, "ωB97M-V_Gibbs_energy_at_1_bar_kJ_per_mol": {"298 K": 121, "500 K": 91, "700 K": 60}, "D3(BJ)_dispersion's_part_of_PBE0's_value_kJ_per_mol": 7.4}, "barrier": {"path": "One step, in the reactant's spin, in which a hydrogen moves from the ligand's β carbon to the centre, through a four-membered ring. No other mechanism was searched, and one may be faster.", "search": "It's the lowest found in 16 tries with the learned potential OrbMol-v2, refined in PBE0-D3(BJ). It was followed downhill to both sides in PBE0-D3(BJ) too.", "check_against_measurements": "This reaction counts as unchecked, as the check had too few cases like it. A check on 9 measured activation energies (of β-hydride elimination from alkyls of B, Al and Ga, and of the decay of SiH4, Si2H6 and GeH4) missed its marks, as only 5 gave a saddle in PBE0. With ωB97M-V added for such saddles, 9 of the same cases give one, and ωB97M-V is off by a mean of 10 kJ/mol (6.3%), and most on Si2H6, whose saddle lies under its products. Its changes between like molecules are 83% off, and too few are clear for a verdict.", "from_the_separate_reactants_to_the_saddle_without_tunnelling": {"enthalpy_at_298_K_kJ_per_mol": {"ωB97M-V": 254.3, "PBE0-D3(BJ)": 259.5, "r²SCAN-D4": 248.1, "ωB97M(2)": 256.4, "CCSD(T)": 259.0}, "agreement": "The 5 values agree on its sign. They span 11 kJ/mol, or 4% of ωB97M-V's.", "its_parts_kJ_per_mol": {"ωB97M-V electronic energy": 274.5, "spin–orbit shift": 0.1, "PBE0-D3(BJ) zero-point energy": -20.1, "heating to 298 K": -0.2}, "PBE0-D3(BJ)_entropy_at_298_K_J_per_mol_K": -4, "ωB97M-V_Gibbs_energy_at_1_bar_kJ_per_mol": {"298 K": 255, "500 K": 255, "700 K": 254}, "D3(BJ)_dispersion's_part_of_PBE0's_value_kJ_per_mol": -1.1}, "saddle_in_PBE0-D3(BJ)": {"imaginary_wavenumber_cm⁻¹": 959, "breaking": [{"bond": "C–H", "length_Å": 1.768, "order": 0.28}, {"bond": "In–C", "length_Å": 2.296, "order": 0.43}], "forming": [{"bond": "In–H", "length_Å": 1.819, "order": 0.53}], "moving_hydrogen's_intrinsic_charge_e": -0.15, "centre's_intrinsic_charge_e": 0.92, "atoms_Å": "In 0.000 0.000 0.000; C 0.344 -0.525 -2.369; C -0.708 0.128 -2.180; H 1.288 -0.895 -0.921; H 1.110 -1.054 -2.901; H -1.527 0.542 -2.740; Cl 0.652 2.093 0.746; Cl -1.419 -1.370 1.214"}}, "rates": {"method": "Transition-state theory for this one path, with no tunnelling or recrossing. It's capped where the step or its reverse would outrun the collisions of hard spheres 5 Å across. It's the forward rate alone, in the high-pressure limit, so a small molecule at a reactor's pressure can be far slower, and a surface far faster. The rates aren't checked against measurements, and an error of 10 kJ/mol changes one 8-fold at 300 °C. The methods share their entropies, whose error can be tenfold too, and isn't in the spread.", "200 °C": {"log10_of_the_rate_per_s": {"ωB97M-V": -15.2, "PBE0-D3(BJ)": -15.7, "r²SCAN-D4": -14.5, "ωB97M(2)": -15.4, "CCSD(T)": -15.7}, "spread_across_methods_in_powers_of_ten": 1.3, "in_ωB97M-V": {"set_by": "the saddle", "ΔH_kJ_per_mol": 255, "log10_of_the_prefactor_of_exp(−ΔH/RT)_per_s": 13.0}}, "300 °C": {"log10_of_the_rate_per_s": {"ωB97M-V": -10.1, "PBE0-D3(BJ)": -10.6, "r²SCAN-D4": -9.6, "ωB97M(2)": -10.3, "CCSD(T)": -10.6}, "spread_across_methods_in_powers_of_ten": 1.0, "in_ωB97M-V": {"set_by": "the saddle", "ΔH_kJ_per_mol": 255, "log10_of_the_prefactor_of_exp(−ΔH/RT)_per_s": 13.1}}, "400 °C": {"log10_of_the_rate_per_s": {"ωB97M-V": -6.6, "PBE0-D3(BJ)": -7.0, "r²SCAN-D4": -6.1, "ωB97M(2)": -6.7, "CCSD(T)": -6.9}, "spread_across_methods_in_powers_of_ten": 0.9, "in_ωB97M-V": {"set_by": "the saddle", "ΔH_kJ_per_mol": 256, "log10_of_the_prefactor_of_exp(−ΔH/RT)_per_s": 13.3}}}, "species": [{"species": "In(vinyl)Cl2", "name": "dichloro(vinyl)indium", "formula": "C2H3Cl2In", "spin": "singlet", "starts_relaxed": {"by the learned potential": 32, "by DFT, until clearly higher": 3}, "in_PBE0-D3(BJ)": {"bonds_to_the_centre": [{"ligand": "vinyl", "count": 1, "distances_Å": {"In–C": 2.108}, "bond_order": 0.86, "relaxed_force_constant_N_per_m": 222, "ligand's_intrinsic_charge_e": -0.22}, {"ligand": "Cl", "count": 2, "distances_Å": {"In–Cl": 2.317}, "bond_order": 0.91, "relaxed_force_constant_N_per_m": 210, "ligand's_intrinsic_charge_e": -0.38}], "angles_degrees": {"C–In–Cl": [119, 127], "Cl–In–Cl": [113]}, "centre's_charge_e": {"intrinsic": 0.99, "Bader": 1.48}, "dipole_moment_D": 3.72, "highest_filled_level_eV": -8.55, "orbital_gap_eV": 6.57, "zero_point_energy_kJ_per_mol": 115.1, "entropy_at_298_K_J_per_mol_K": 375, "strongest_harmonic_infrared_bands_[cm⁻¹,km/mol]": [[355, 31], [369, 79], [461, 31], [1039, 26], [1260, 29]], "atoms_Å": "In 0.000 0.000 0.000; C 1.801 -1.259 -2.048; C 0.802 -0.394 -1.909; H 2.238 -1.788 -1.208; H 2.229 -1.476 -3.024; H 0.392 0.116 -2.775; Cl -1.731 1.447 0.527; Cl 0.879 -1.089 1.857"}}, {"species": "InHCl2", "name": "dichlorohydridoindium", "formula": "HCl2In", "spin": "singlet", "starts_relaxed": {"by the learned potential": 16, "by DFT, until clearly higher": 3}, "in_PBE0-D3(BJ)": {"bonds_to_the_centre": [{"ligand": "H", "count": 1, "distances_Å": {"In–H": 1.695}, "bond_order": 0.89, "relaxed_force_constant_N_per_m": 211, "ligand's_intrinsic_charge_e": -0.16}, {"ligand": "Cl", "count": 2, "distances_Å": {"In–Cl": 2.314}, "bond_order": 0.92, "relaxed_force_constant_N_per_m": 215, "ligand's_intrinsic_charge_e": -0.38}], "angles_degrees": {"Cl–In–Cl": [112], "Cl–In–H": [124]}, "centre's_charge_e": {"intrinsic": 0.91, "Bader": 1.44}, "dipole_moment_D": 2.55, "highest_filled_level_eV": -8.94, "orbital_gap_eV": 6.95, "zero_point_energy_kJ_per_mol": 21.4, "entropy_at_298_K_J_per_mol_K": 312, "strongest_harmonic_infrared_bands_[cm⁻¹,km/mol]": [[360, 161], [378, 42], [465, 40], [1901, 87]], "atoms_Å": "In 0.000 0.000 0.000; H -1.133 -0.720 -1.036; Cl 2.252 -0.532 0.026; Cl -0.516 1.632 1.557"}}, {"species": "C2H2", "name": "acetylene", "formula": "C2H2", "smiles": "C#C", "spin": "singlet"}], "run_times": ["search over shapes, conformers and spins, with the learned potential OrbMol-v2, 3 runs (4 to 8 atoms): 14 to 39 s each on 4 vCPUs (AMD EPYC).", "PBE0-D3(BJ) relaxations and vibrations, in the DFT code, 3 runs (4 to 8 atoms): 8 to 289 s each on 4 vCPUs (AMD EPYC).", "single points in four functionals, with PBE0's charges and bond orders, in the DFT code, 4 runs (4 to 8 atoms): 18 to 89 s each on 4 vCPUs (AMD EPYC).", "PBE0 single points without and with spin–orbit coupling, in the DFT code, 4 runs (4 to 8 atoms): 5 to 10 s each on 4 vCPUs (AMD EPYC).", "CCSD(T) in a triple-zeta basis, and MP2 in a quadruple-zeta one, in the DFT code, 2 runs (8 atoms): 23 to 27 s each on 16 vCPUs (AMD EPYC).", "CCSD(T) in a triple-zeta basis, and MP2 in a quadruple-zeta one, in the DFT code (4 atoms): 13 s on 8 vCPUs (AMD EPYC).", "CCSD(T) in a triple-zeta basis, and MP2 in a quadruple-zeta one, in the DFT code (4 atoms): 8 s on 4 vCPUs (AMD EPYC).", "search for the saddle point, with the learned potential OrbMol-v2 (8 atoms): 78 s on 4 vCPUs (AMD EPYC).", "PBE0-D3(BJ) saddle search and vibrations, in the DFT code (8 atoms): 303 s on 4 vCPUs (AMD EPYC)."]}